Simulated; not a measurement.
{"formula": "FeNi3", "space_group": "I4/mmm", "property": "Bader charges", "method": {"name": "r²SCAN, with Bader's analysis of the density", "program": "our DFT code", "known_error": "In our tests on over 100 crystals, our DFT code's and VASP's mean charges of an element differed by 0.01 e in the median, and by about 0.3 e at most, in perchlorates, where our DFT code's match a calculation with all the electrons."}, "notes": ["A Bader charge is not an oxidation state: in a salt it's usually smaller, and in an alloy it also counts how the atoms share the space.", "Our own script averages the atoms' charges, and gives any maximum of the density on a bond between two like atoms of a non-metal or metalloid to those atoms.", "Electrons between the atoms, as in an electride, count as an atom's unless the density has a maximum there.", "The remaining notes are on the crystal's structure and ground state.", "r²SCAN puts the magnetic metals Cr, Fe and Co too low in energy beside many of their compounds, so one that has been made can seem unstable, most of all where that element is among its competing phases.", "r²SCAN can give a metal moments that are too large, or that the real one lacks, and can choose the wrong order."], "values": {"mean_charges_e": {"Fe": 0.5, "Ni": -0.17}, "mean_basin_volumes_Å3": {"Fe": 10.2, "Ni": 11.1}}, "structure": {"cell": {"a": 3.514, "c": 7.02}, "sites": [["Fe", "2a", 0, 0, 0], ["Ni", "2b", 0, 0, 0.5], ["Ni", "4d", 0, 0.5, 0.25]], "relaxed_in": "r²SCAN", "starting_structure": "a calculated one from the Materials Project"}, "ground_state": {"method": "r²SCAN", "program": "our DFT code", "energy_above_hull_meV_per_atom": 32, "magnetic_order": "ferromagnetic"}, "notes_on_the_results": {"notes": ["The remaining notes are on the crystal's structure and ground state.", "The crystal lies 32 meV per atom above another structure of this formula, a measured one (COD 9013941) in space group Pm-3m."]}, "run_times": {"this_property": ["Our DFT code, r²SCAN single point with Bader charges (4 atoms, 4,800 k-points, spin-polarised): 78 s on 4 vCPUs (AMD EPYC)."]}}